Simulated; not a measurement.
{"formula": "Tl3O(OH)", "space_group": "C2/m", "property": "relaxed structure and formation energy", "method": {"name": "r²SCAN+rVV10", "program": "our DFT code", "known_error": "On molecular and organic crystals with hydrogen in our tests, none with a Hubbard U, it put 14 formation energies 0.1 eV per atom below their measured enthalpies, and made volumes 5% too small, on average. Its competing phases and elements may have used any of our builds. Put on one zero, their energies agreed within 0.13 meV per atom in nine of ten, but about one magnetic run in fifty ended in another state."}, "notes": ["The values with spin–orbit coupling rest on a further run, with no atom moved. All the others leave it out. In our tests on six compounds, our DFT code and VASP differed by 0.01 eV per atom on average in the coupling's effect on the formation energy.", "The hull is built from a list of measured and predicted phases of these elements, in the same method. Most of those were relaxed by a learned potential and then loosely by DFT, which in a few left the potential's cell as it was.", "Without spin–orbit coupling, which lowers free atoms of Tl, Pb, Bi and Po, the cohesive energy is too high.", "A label such as Tl1 counts that element's sites, in the structure's order.", "The formation energy is relative to hcp Tl, O₂ molecules and H₂ molecules.", "Our list of phases has no other structure of this formula, so none was compared."], "caution": "Some of these results are doubtful; see the notes after them.", "structure": {"cell": {"a": 21.608, "b": 3.536, "c": 6.962, "beta": 111.46}, "sites": [["Tl", "4i", 0.071, 0, 0.1862], ["Tl", "4i", 0.2347, 0, 0.2289], ["Tl", "4i", 0.4252, 0, 0.2836], ["O", "4i", 0.197, 0, 0.5378], ["O", "4i", 0.4613, 0, 0.6466], ["H", "4i", 0.1577, 0, 0.5729]], "relaxed_in": "r²SCAN+rVV10", "before_relaxation": {"source": "a calculated one from the Alexandria database", "space_group": "C2/m", "cell": {"a": 23.907, "b": 3.717, "c": 7.193, "beta": 107.21}, "sites": [["Tl", "4i", 0.0639, 0, 0.1807], ["Tl", "4i", 0.2283, 0, 0.2444], ["Tl", "4i", 0.4337, 0, 0.3053], ["O", "4i", 0.2081, 0, 0.5695], ["O", "4i", 0.4627, 0, 0.6523], ["H", "4i", 0.1691, 0, 0.5867]]}}, "values": {"formation_energy_eV_per_atom": -0.722, "energy_above_hull_meV_per_atom": 62, "cohesive_energy_eV_per_atom": 3.24, "band_gap_eV": 0.88, "gap_is_direct": false, "least_direct_gap_eV": 1.11, "density_g_per_cm3": 8.67, "volume_Å3_per_atom": 20.63, "magnetic_order": "none", "formation_energy_with_spin_orbit_eV_per_atom": -0.665, "band_gap_with_spin_orbit_eV": 0.86, "least_direct_gap_with_spin_orbit_eV": 1.08, "dimensions_of_bonding": 1, "is_polar": false, "nearest_neighbours_Å": {"O–H": 0.97, "Tl–O": 2.32}, "neighbours": {"Tl1": "3 O (2 at 2.36 and 1 at 2.92 Å, the nearest two 97° apart) [TlO₃, with angles of 87 and 97°]", "Tl2": "3 O (2 at 2.49 and 1 at 2.56 Å) [distorted TlO₃ trigonal pyramid]", "Tl3": "2 O at 2.32 and 2.36 Å (82° apart)", "O1": "1 H at 0.97 Å and 4 Tl (2 at 2.49, 1 at 2.56 and 1 at 2.92 Å)", "O2": "4 Tl (1 at 2.32 and 3 at 2.36 Å)", "H": "1 O at 0.97 Å, facing 2 O at 3.03 Å (O–H···O 122°, beyond van der Waals contact)"}, "shortest_distances_of_other_pairs_Å": {"Tl–Tl": 3.21}, "lowest_mixture_of_other_formulas": [{"formula": "Tl2O", "space_group": "R-3m", "share_of_atoms": 0.5, "formation_energy_eV_per_atom": -0.68, "structure_is_from": "the Materials Project"}, {"formula": "TlOH", "space_group": "P2_1", "share_of_atoms": 0.5, "formation_energy_eV_per_atom": -0.886, "structure_is_from": "Alexandria"}], "energy_above_that_mixture_meV_per_atom": 62}, "notes_on_the_results": {"notes": ["DFT reaches this structure both by itself and after a learned potential has taken the relaxation's first steps. No distortion of lower symmetry was looked for, except any that an order of spins or orbitals brings, so the crystal may be unstable against one.", "Through its 3 O, Tl1 shares corners with 9 Tl (Tl–O–Tl 77 to 134°). Through its 3 O, Tl2 shares edges with 2 Tl, and corners with 5 Tl (Tl–O–Tl 77 to 134°). Through its 2 O, Tl3 shares an edge with 1 Tl, and corners with 4 Tl (Tl–O–Tl 112 to 119°).", "The strongest bonds, judged by their lengths, form chains, and the shortest contact between those is Tl–H at 2.66 Å. Between atoms other than H it is Tl–O at 2.92 Å.", "No moments survive from a start with parallel spins.", "The band gap is indirect, from a point near k = (0, 0.33, 0) to a point near k = (0.9, 0.48, −0.5). The least direct gap lies at the zone-boundary point k = (0.5, 0.5, −0.5). Here k is in the reciprocal axes of the conventional cell.", "At its size, the gap in r²SCAN+rVV10 is typically 20 to 40% too narrow, by our tests, and can be under half the real one."]}, "run_times": {"relaxation_and_ground_state": ["The learned potential PET-MAD, first guess at the structure, which DFT may not use (12 atoms): 13 s on 4 vCPUs (AMD EPYC).", "Our DFT code, r²SCAN+rVV10 single point, 3 runs (12 atoms): from 6 s (60 k-points) to 10 s (36 k-points, spin-polarised) on 4 vCPUs, summing to 23 s.", "Our DFT code, r²SCAN+rVV10 relaxation, 4 runs (12 atoms): from 13 s (96 k-points, 4 steps) to 23 s (40 k-points, 6 steps) on 4 vCPUs, summing to 70 s.", "Our DFT code, r²SCAN+rVV10 relaxation (12 atoms, 192 k-points, 2 steps): 3 s on one H100 GPU.", "Our DFT code, r²SCAN+rVV10 single point with band energies, 3 runs (12 atoms, 120 k-points): from 9 s (bands at 17 k-points) to 73 s (bands at 139 k-points) on 4 vCPUs, summing to 92 s.", "Our DFT code, r²SCAN+rVV10+SOC single point with band energies (12 atoms, 60 k-points, bands at 14 k-points): 17 s on 4 vCPUs (AMD EPYC 9R45).", "Together these used 14 vCPU-minutes and 3 s of an H100."]}}